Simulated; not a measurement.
{"series": "Reduction of M(III) with 1 × peroxide, at a net charge of +2, to M(II), with no proton", "what_changes": "the element M", "about": "These values are gathered from the members' own records, and the series may have further members that aren't given here. A pair of members is compared in the methods that have both. The methods disagree on it if two put it in opposite orders, each by more than any stated margin, and it's otherwise too close to tell if one is within that margin. Signs are counted likewise. A percentage is null where the mean size is within the margin. Agreement between methods doesn't show that they're right.", "quantities": [{"quantity": "standard potential against the hydrogen electrode, in V, with 12 outer waters", "methods_and_checks": ["Single points in def2-TZVPD and SMD water, with any CCSD(T) in a local approximation (DLPNO) and near its basis limit, on B3LYP-D4's structures and vibrations of the lowest forms that a learned potential proposed, at 25 °C. Any CCSD(T) has ωB97M-V's outer waters. All methods share their arrangements, which scatter by about 6 kJ/mol a solute, so small differences between members may be chance. Against 76 potentials that were measured, or follow from measured constants, ωB97M-V's values with 12 outer waters were 0.20 V off on average (34% of their mean size), with a mean error of +0.12. The other methods' average misses were: PBE0-D3(BJ) 0.19, r²SCAN-D4 0.31, CCSD(T) 0.08 (on 12). Between like-charged cases that differ only in the ion or the ligand, the 104 changes were off by 35% of their measured mean size, and 96% of the 83 of 0.2 V or more had the right sign. Within one oxidation state, the 46 changes were off by 14% of their measured mean size, and 100% of the 35 of 0.2 V or more had the right sign. The check of ωB97M-V, whose marks were 0.3 V, 50% and 85%, was passed."], "members": [{"member": "Mn", "note": "[Mn(HO₂)(H₂O)₅]²⁺ + e⁻ ⇌ [Mn(HO₂)(H₂O)₅]⁺. Its record lists a doubt.", "ωB97M-V": 0.99, "PBE0-D3(BJ)": 0.87, "r²SCAN-D4": 0.32}, {"member": "Co", "note": "[Co(HO₂)(H₂O)₅]²⁺ + e⁻ ⇌ [Co(HO₂)(H₂O)₅]⁺. For a cluster of [Co(HO₂)(H₂O)₅]²⁺: Its HO₂ has a spin population of 1.0 in ωB97M-V, and so is largely a radical. The centre's oxidation state is only formal. Its record lists a doubt.", "ωB97M-V": 1.13, "PBE0-D3(BJ)": 1.09, "r²SCAN-D4": 1.11}, {"member": "Ni", "note": "[Ni(HO₂)(H₂O)₅]²⁺ + e⁻ ⇌ [Ni(HO₂)(H₂O)₅]⁺. For a cluster of [Ni(HO₂)(H₂O)₅]²⁺: Its HO₂ has a spin population of 1.0 in ωB97M-V, and so is largely a radical. The centre's oxidation state is only formal. Its record lists a doubt.", "ωB97M-V": 1.15, "PBE0-D3(BJ)": 1.06, "r²SCAN-D4": 1.05}], "agreement": {"margin": 0.05, "all methods": {"on_each_member's_sign": {"agree": 3, "disagree": 0}, "on_each_pair's_order": {"agree": 2, "disagree": 0, "too_close_to_tell": 1}}, "PBE0-D3(BJ) against ωB97M-V": {"on_each_member's_sign": {"agree": 3, "disagree": 0}, "on_each_pair's_order": {"agree": 2, "disagree": 0, "too_close_to_tell": 1}, "mean_difference": -0.0833, "mean_absolute_difference_as_percent_of_the_mean_size": 7.6, "mean_absolute_difference_in_changes_between_members_as_percent_of_their_mean_size": 50.0}, "r²SCAN-D4 against ωB97M-V": {"on_each_member's_sign": {"agree": 3, "disagree": 0}, "on_each_pair's_order": {"agree": 2, "disagree": 0, "too_close_to_tell": 1}, "mean_difference": -0.263, "mean_absolute_difference_as_percent_of_the_mean_size": 24.2, "mean_absolute_difference_in_changes_between_members_as_percent_of_their_mean_size": 406.3}}}, {"quantity": "standard potential against the hydrogen electrode, in V, with no outer waters", "methods_and_checks": ["Single points in def2-TZVPD and SMD water, with any CCSD(T) in a local approximation (DLPNO) and near its basis limit, on B3LYP-D4's structures and vibrations of the lowest forms that a learned potential proposed, at 25 °C. Each species' form was chosen by ωB97M-V, allowing for outer waters, and so needn't be its lowest without them, or in another method. Against 76 potentials that were measured, or follow from measured constants, ωB97M-V's values with no outer waters were 0.47 V off on average (83% of their mean size), with a mean error of +0.43. The other methods' average misses were: PBE0-D3(BJ) 0.36, r²SCAN-D4 0.27, LC-ωPBE-D3(BJ) 0.44, CCSD(T) 0.29 (on 12). Between like-charged cases that differ only in the ion or the ligand, the 104 changes were off by 29% of their measured mean size, and 99% of the 83 of 0.2 V or more had the right sign. Within one oxidation state, the 46 changes were off by 18% of their measured mean size, and 100% of the 35 of 0.2 V or more had the right sign. The check of ωB97M-V, whose marks were 0.3 V, 50% and 85%, was missed."], "members": [{"member": "Mn", "note": "[Mn(HO₂)(H₂O)₅]²⁺ + e⁻ ⇌ [Mn(HO₂)(H₂O)₅]⁺. Its record lists a doubt.", "ωB97M-V": 1.22, "PBE0-D3(BJ)": 0.91, "r²SCAN-D4": 0.39, "LC-ωPBE-D3(BJ)": 1.02}, {"member": "Co", "note": "[Co(HO₂)(H₂O)₅]²⁺ + e⁻ ⇌ [Co(HO₂)(H₂O)₅]⁺. For [Co(HO₂)(H₂O)₅]²⁺: Its HO₂ has a spin population of 1.0 in ωB97M-V, and so is largely a radical. The centre's oxidation state is only formal. Its record lists a doubt.", "ωB97M-V": 1.18, "PBE0-D3(BJ)": 0.92, "r²SCAN-D4": 0.97, "LC-ωPBE-D3(BJ)": 0.92}, {"member": "Ni", "note": "[Ni(HO₂)(H₂O)₅]²⁺ + e⁻ ⇌ [Ni(HO₂)(H₂O)₅]⁺. For [Ni(HO₂)(H₂O)₅]²⁺: Its HO₂ has a spin population of 1.0 in ωB97M-V, and so is largely a radical. The centre's oxidation state is only formal. Its record lists a doubt.", "ωB97M-V": 1.15, "PBE0-D3(BJ)": 0.89, "r²SCAN-D4": 0.89, "LC-ωPBE-D3(BJ)": 0.89}, {"member": "Cu", "note": "[Cu(HO₂)(H₂O)₅]²⁺ + e⁻ ⇌ [Cu(HO₂)(H₂O)₄]⁺ + H₂O. For [Cu(HO₂)(H₂O)₅]²⁺: Its HO₂ has a spin population of 1.0 in ωB97M-V, and so is largely a radical. The centre's oxidation state is only formal. Its record lists a doubt.", "ωB97M-V": 1.53, "PBE0-D3(BJ)": 1.35, "r²SCAN-D4": 1.52, "LC-ωPBE-D3(BJ)": 1.36}], "agreement": {"margin": 0.05, "all methods": {"on_each_member's_sign": {"agree": 4, "disagree": 0}, "on_each_pair's_order": {"agree": 3, "disagree": 2, "too_close_to_tell": 1}}, "PBE0-D3(BJ) against ωB97M-V": {"on_each_member's_sign": {"agree": 4, "disagree": 0}, "on_each_pair's_order": {"agree": 3, "disagree": 0, "too_close_to_tell": 3}, "mean_difference": -0.252, "mean_absolute_difference_as_percent_of_the_mean_size": 19.9, "mean_absolute_difference_in_changes_between_members_as_percent_of_their_mean_size": 33.1}, "r²SCAN-D4 against ωB97M-V": {"on_each_member's_sign": {"agree": 4, "disagree": 0}, "on_each_pair's_order": {"agree": 3, "disagree": 1, "too_close_to_tell": 2}, "mean_difference": -0.327, "mean_absolute_difference_as_percent_of_the_mean_size": 25.8, "mean_absolute_difference_in_changes_between_members_as_percent_of_their_mean_size": 212.7}, "LC-ωPBE-D3(BJ) against ωB97M-V": {"on_each_member's_sign": {"agree": 4, "disagree": 0}, "on_each_pair's_order": {"agree": 4, "disagree": 0, "too_close_to_tell": 2}, "mean_difference": -0.222, "mean_absolute_difference_as_percent_of_the_mean_size": 17.5, "mean_absolute_difference_in_changes_between_members_as_percent_of_their_mean_size": 28.0}}}]}